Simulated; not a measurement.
{"formula": "Ti2VB2", "space_group": "P4/mbm", "property": "electric field gradients and quadrupole couplings", "method": {"name": "r²SCAN", "program": "dft", "known_error": "In our tests on 74 crystals, none a known magnet or with a U, 83 quadrupole couplings lay typically 10% from the measured ones, but small ones can be far off, and in four salts with nearly degenerate d orbitals Fe's Mössbauer splittings were mostly 1.6 to 3 times too large."}, "notes": ["The gradients are for atoms at rest. Vzz is the tensor's principal value of largest size. A coupling is the size of eQVzz/h, for the isotope's tabulated quadrupole moment Q (Stone, IAEA, INDC(NDS)-0833, 2021).", "The gradients are those of the magnetic state, whose order, uneven filling of the orbitals or slight distortion can give a site a gradient or an asymmetry that the structure's symmetry forbids. Where it makes a site's atoms differ, the largest is given. An NQR line leaves out the hyperfine field of that order, which would split it.", "The remaining notes are on the crystal's structure and ground state.", "r²SCAN can give a metal moments that are too large, or that the real one lacks, and can choose the wrong order."], "caution": "Some of these results are doubtful; see the notes after them.", "structure": {"cell": {"a": 5.939, "c": 3.192}, "sites": [["Ti", "4g", 0.1799, 0.6799, 0], ["V", "2b", 0, 0, 0.5], ["B", "4h", 0.3936, 0.8936, 0.5]], "relaxed_in": "r²SCAN", "starting_structure": "a calculated one from the Alexandria database"}, "values": {"sites": {"Ti": {"Vzz_1e21_V_per_m2": -2.06, "asymmetry": 0.8, "isotope": "49Ti", "quadrupole_coupling_size_MHz": 12.3, "highest_NQR_line_MHz": 2.45}, "V": {"Vzz_1e21_V_per_m2": 2.48, "asymmetry": 0.0, "isotope": "51V", "quadrupole_coupling_size_MHz": 3.11, "highest_NQR_line_MHz": 0.667}, "B": {"Vzz_1e21_V_per_m2": 0.32, "asymmetry": 0.08, "Vzz_axis": "along c", "isotope": "11B", "quadrupole_coupling_size_MHz": 0.315, "highest_NQR_line_MHz": 0.158}}}, "ground_state": {"method": "r²SCAN", "program": "dft", "energy_above_hull_meV_per_atom": 28, "magnetic_order": "antiferromagnetic"}, "notes_on_the_results": {"notes": ["By Löwdin's projections, B's p orbital along the axis of Vzz holds 0.92 electrons, and the two across it 0.97 each on average. These counts move charge from anions to cations, so they compare only between sites with like neighbours, and to about 0.03 electron. In our tests an imbalance of under 0.2 electron followed the gradient poorly.", "At Ti and V, a coarser mesh of k-points may change the gradient by up to a quarter, or by 0.04 × 10²¹ V/m² where it is small."]}, "run_times": {"this_property": ["r²SCAN single point with electric field gradients, 2 runs (20 atoms, spin-polarised): 17 s (392 k-points) and 27 s (810 k-points) on 16 vCPUs (AMD EPYC).", "r²SCAN single point (20 atoms, 392 k-points, spin-polarised): 22 s on 16 vCPUs (AMD EPYC).", "Together these used 18 vCPU-minutes."]}}